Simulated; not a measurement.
{"formula": "CuIr2S4", "space_group": "Fd-3m", "property": "band gap", "method": {"name": "HSE06, without phonons or spin–orbit coupling", "program": "dft", "known_error": "In our tests HSE06 closed several narrow gaps, of up to 0.3 eV, and an optical one of 0.75 eV. A zero can also be false where the real crystal has a lower symmetry."}, "notes": ["The calculation keeps the crystal's symmetry, so it could miss a gap that needs orbitals or charges to order, or atoms to pair."], "structure": {"origin_choice": 2, "cell": {"a": 9.855}, "sites": [["Cu", "8a", 0.125, 0.125, 0.125], ["Ir", "16d", 0.5, 0.5, 0.5], ["S", "32e", 0.2599, 0.2599, 0.2599]], "relaxed_in": "r²SCAN", "starting_structure": "a measured one from the Crystallography Open Database"}, "values": {"band_gap_eV": 0.0, "band_gap_with_spin_orbit_eV": null}, "measured": ["Measured on CuIr2S4 (triclinic charge-ordered low-temperature phase, P-1): band gap 0.15 eV (single crystal, infrared reflectance)."], "ground_state": {"method": "r²SCAN", "program": "dft", "energy_above_hull_meV_per_atom": 0, "band_gap_eV": 0.0, "band_gap_with_spin_orbit_eV": 0.0, "magnetic_order": "none"}, "notes_on_the_results": {"notes": ["HSE06 with spin–orbit coupling wasn't run, since so plain a metal would have no gap with it either."]}, "run_times": {"this_property": ["HSE06 single point with band energies (14 atoms, 4×4×4 k-mesh, bands at 3 k-points): 51 s on 16 vCPUs (AMD EPYC).", "HSE06 single point (14 atoms, 4×4×4 k-mesh): 16 s on 16 vCPUs (AMD EPYC).", "Together these used 18 vCPU-minutes."]}}